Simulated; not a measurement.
{"title": "On ZnF₂(110), one Zn atom takes 1 THF", "sort": "ligand addition", "process": "A model of a step in thermal atomic layer etching. Materials and reagents are varied systematically, so this pair needn't be a known or workable etch.", "surface": "ZnF₂(110). The reacting atom is one of the top Zn atoms, chosen for its low coordination. It starts with 5 F as neighbours, of which no F is terminal.", "notation": "Each energy is that of its equation's right side less the left, so it's negative where energy is released. What isn't in square brackets is a gas. THF is tetrahydrofuran.", "series": [{"series": "On fluorides and fluorinated surfaces, a metal atom takes 1 THF", "what_changes": "the surface", "here": "ZnF₂(110)"}, {"series": "On ZnF₂(110), one Zn atom takes 1 of a neutral base", "what_changes": "the ligand", "here": "THF"}, {"series": "On ZnF₂(110), one Zn atom takes one THF after another", "what_changes": "their number", "here": 1}], "method": {"slab": "The slab was cut from the crystal, at r²SCAN+rVV10's lattice, as a stoichiometric and nonpolar one whose ending the learned potential PET-MAD chose. Both its sides were relaxed in r²SCAN+rVV10 before its lowest atoms were held. For this record DFT relaxed all but the 40 held atoms of the slab's 144 (Zn₄₈F₉₆), in a periodic cell of 13.24 by 14.13 Å at 62° (1.65 nm²) that is 30 Å high.", "dft": "Plane-wave PAW DFT in our DFT code, with a cutoff of 570 eV (around which the plane waves fade out), the Γ point alone, Gaussian smearing of 0.02 eV and a dipole correction. Each gas is one molecule in a box, at the same cutoff. Structures were converged on r²SCAN+rVV10's own forces, to 0.03 eV/Å unless a doubt says otherwise, by our optimiser, in which a learned potential only chooses the next point. Each energy is then a single point with a search for lower electronic states, magnetic ones included. The values in HSE06-D3(BJ), rev-vdW-DF2, RPBE and ωB97M-V are such single points on r²SCAN+rVV10's structures, and not those methods' own minima or saddles. RPBE has no dispersion term, so can put a state that dispersion binds, as it does a large adsorbed molecule, far too high.", "search": "Each changed surface was searched with the potential PET-MAD-S 1.6, learned from r²SCAN without spin, with D3(BJ) added, in 144 to 624 relaxations from random starts, short hot dynamics, ligands placed anew and hops of anions. Only forms in which every ligand is whole and bonded to the reacting atom, and no other metal atom has moved by over 1.6 Å, were counted. Those counts include a deeper search, from new starts and with more moves of anions, for the surface without its Zn atom and 2 F. The vacancy was also searched without the limit on moves. Molecules' shapes and spins were searched with the learned potential OrbMol-v2. DFT relaxed the lowest one or few of each, and its own lowest is given. A lower form may exist.", "crystal": "The bulk crystal is ZnF₂ in the space group P4_2/mnm, relaxed in r²SCAN+rVV10, with a 5×5×7 mesh of k-points."}, "known_errors": ["This sort of step hasn't been checked against measurements on surfaces.", "A search with twice the effort and another seed led DFT to a form of one of the changed surfaces over 0.1 eV lower in 11 of 46 repeated cases (by up to 1.33 eV). Those repeats were made without any deeper search. On halides, slabs with 1.5 to 2.1 times the atoms changed 12 cases' energies by 0.076 eV on average (2.1% of their mean size), and by at most 0.22. VASP, on the same structures and where it found the same total moments, changed 26 cases' energies by 0.035 eV on average (1.3% of their mean size), and by at most 0.18. A finer k-mesh changed 24 cases' energies by 0.007 eV on average (0.2% of their mean size), and by at most 0.08.", "With two or more ligands on the atom, one search alone can miss a far lower form. ", "Molecules and crystals passed our check of the changes between like cases, against measured or tabulated enthalpies, which include the vibrations that these energies lack. r²SCAN+rVV10's mean errors, with their shares of the enthalpies' mean size, were 0.17 eV (5%) for 19 sublimations of halides, 0.10 eV (9%) for 13 gaseous dimers and adducts, 0.31 eV (33%) for 9 gas reactions that each exchange two to four F for Cl (half of it from InF₃ alone) and 0.33 eV (35%) for 4 reactions that form gaseous acetylacetonates. In the first two groups its values mostly lie above the enthalpies. On r²SCAN+rVV10's structures the four shares were 4, 8, 50 and 52% in HSE06-D3(BJ); 11, 10, 39 and 46% in rev-vdW-DF2; 43, 42, 41 and 53% in RPBE; 4, 5, 35 and 24% in ωB97M-V.", "Energies are electronic ones, extrapolated to no smearing, with no zero-point, thermal or entropy terms and no spin–orbit coupling. They hold for this slab and coverage, and the slab's size wasn't varied for this case.", "These are differences between minima. No barrier was calculated, nor any decomposition of the ligands, and each gas is the one written molecule, though some would condense or form larger ones."], "values": [{"quantity": "energy to take up the last ligand", "definition": "[the starting surface] + THF → [the surface with 1 THF on its Zn atom]", "eV": {"r²SCAN+rVV10": -1.53, "HSE06-D3(BJ)": -1.34, "rev-vdW-DF2": -1.29, "RPBE": -0.4, "ωB97M-V": -1.48}, "agreement": "The 4 methods with dispersion agree on the sign, and span 0.24 eV, or 16% of r²SCAN+rVV10's value. RPBE, without dispersion, has the same sign as r²SCAN+rVV10."}, {"quantity": "energy for the atom to leave with its ligands", "definition": "[the surface with 1 THF on its Zn atom] → [the surface without its Zn atom and 2 F] + ZnF₂(THF)", "eV": {"r²SCAN+rVV10": 4.66, "HSE06-D3(BJ)": 4.13, "rev-vdW-DF2": 3.66, "RPBE": 1.79, "ωB97M-V": 4.48}, "agreement": "The 4 methods with dispersion agree on the sign, and span 1.00 eV, or 21% of r²SCAN+rVV10's value. RPBE, without dispersion, has the same sign as r²SCAN+rVV10."}, {"quantity": "energy for the atom to leave as its plain halide", "definition": "[the starting surface] → [the surface without its Zn atom and 2 F] + ZnF₂", "eV": {"r²SCAN+rVV10": 4.03, "HSE06-D3(BJ)": 3.59, "rev-vdW-DF2": 3.09, "RPBE": 1.83, "ωB97M-V": 3.85}, "agreement": "The 4 methods with dispersion agree on the sign, and span 0.94 eV, or 23% of r²SCAN+rVV10's value. RPBE, without dispersion, has the same sign as r²SCAN+rVV10."}, {"quantity": "energy of the whole removal from this site", "definition": "[the starting surface] + THF → [the surface without its Zn atom and 2 F] + ZnF₂(THF)", "eV": {"r²SCAN+rVV10": 3.13, "HSE06-D3(BJ)": 2.79, "rev-vdW-DF2": 2.37, "RPBE": 1.39, "ωB97M-V": 3.0}, "agreement": "The 4 methods with dispersion agree on the sign, and span 0.76 eV, or 24% of r²SCAN+rVV10's value. RPBE, without dispersion, has the same sign as r²SCAN+rVV10."}, {"quantity": "energy of the vacancy's healing", "definition": "[the surface without its Zn atom and 2 F] → [the surface without its Zn atom and 2 F, with its other metal atoms free to change sites]", "eV": {"HSE06-D3(BJ)": -0.65, "rev-vdW-DF2": -0.64, "RPBE": -0.57, "ωB97M-V": -0.68}}, {"quantity": "energy of the whole removal from the bulk crystal", "definition": "[one Zn atom's share of the bulk crystal] + THF → ZnF₂(THF)", "eV": {"r²SCAN+rVV10": 1.95, "HSE06-D3(BJ)": 1.78, "rev-vdW-DF2": 1.44, "RPBE": 0.84, "ωB97M-V": 1.87}, "agreement": "The 4 methods with dispersion agree on the sign, and span 0.51 eV, or 26% of r²SCAN+rVV10's value. RPBE, without dispersion, has the same sign as r²SCAN+rVV10."}], "notes": ["The energies of leaving and removal are to the vacancy at the atom's own site. Adding the energy of healing gives them once its neighbours have moved."], "states": {"about": "All of these are r²SCAN+rVV10's, unless a key names another method. An atom's number is its place in the cell, and a bonded neighbour is any atom within about 1.3 times the sum of the covalent radii. A slab's gap and edges are those of the whole thin slab at its k-points, surface states and underside included, so they aren't the material's own. Where a molecule has no bound empty level, its LUMO is a state of its box. The dipole is the whole cell's, and is positive where its positive end is on top. Numbers differ from state to state. Positions are those of the reacting atom, its ligands and their bonded neighbours, or of the atoms around a vacancy, with the vacuum along +z.", "each": [{"state": "the starting surface", "formula": "Zn₄₈F₉₆", "bonded_neighbours_Å": {"Zn43": "F87 1.96, F100 2.00, F120 2.00, F97 2.00, F123 2.00"}, "bonds_that_tie_it_to_the_surface_Å": {"Zn43": [1.96, 2.0, 2.0, 2.0, 2.0]}, "bader_charges_e": {"Zn43": 1.52}, "gap_eV": {"r²SCAN+rVV10": 3.79, "HSE06-D3(BJ)": 5.55}, "band_edges_from_the_vacuum_eV": {"r²SCAN+rVV10": {"highest_filled": -8.34, "lowest_empty": -4.55}, "HSE06-D3(BJ)": {"highest_filled": -9.63, "lowest_empty": -4.08}}, "dipole_e_Å": -0.05, "positions_Å": "Zn43 9.98 6.24 13.81; F87 9.83 6.24 11.85; F97 11.22 4.68 13.87; F100 11.22 7.80 13.88; F120 8.77 4.68 14.12; F123 8.77 7.80 14.12"}, {"state": "the surface with 1 THF on its Zn atom", "formula": "Zn₄₈C₄H₈OF₉₆", "other_starts_relaxed_by_dft_lie_higher_by_eV": [0.03, 0.05], "bonded_neighbours_Å": {"Zn43": "O145 2.00, F87 2.03, F100 2.06, F120 2.06, F123 2.06, F97 2.07"}, "bonds_that_tie_it_to_the_surface_Å": {"Zn43": [2.03, 2.06, 2.06, 2.06, 2.07]}, "ligands'_bonds_to_metal_atoms_Å": ["THF: O145–Zn43 2.00"], "rise_from_its_starting_place_Å": 0.14, "bader_charges_e": {"Zn43": 1.52, "O145": -1.1, "sum over the ligands": 0.11}, "gap_eV": {"r²SCAN+rVV10": 3.48, "HSE06-D3(BJ)": 4.84}, "band_edges_from_the_vacuum_eV": {"r²SCAN+rVV10": {"highest_filled": -7.21, "lowest_empty": -3.73}, "HSE06-D3(BJ)": {"highest_filled": -8.1, "lowest_empty": -3.27}}, "dipole_e_Å": 0.71, "positions_Å": "Zn43 10.01 6.24 13.95; F87 9.84 6.25 11.93; F97 11.25 4.61 13.72; F100 11.25 7.87 13.73; F120 8.75 4.61 14.00; F123 8.76 7.88 14.06; O145 10.19 6.18 15.93; C146 10.58 7.32 16.76; C147 11.29 6.70 17.95; C148 10.55 5.36 18.11; C149 10.38 4.93 16.67; H150 11.24 7.96 16.17; H151 9.67 7.85 17.04; H152 12.34 6.53 17.71; H153 11.22 7.33 18.84; H154 9.58 5.50 18.59; H155 11.12 4.63 18.67; H156 9.49 4.32 16.49; H157 11.27 4.44 16.28"}, {"state": "THF", "formula": "C₄H₈O", "bader_charges_e": {"O1": -1.09}}, {"state": "the surface without its Zn atom and 2 F", "formula": "Zn₄₇F₉₄", "other_starts_relaxed_by_dft_lie_higher_by_eV": [0.1, 0.11], "bonded_neighbours_Å": {"F86": "Zn15 1.92, Zn17 1.93", "F96": "Zn42 1.90, Zn22 1.92", "F99": "Zn24 1.90, Zn43 1.91", "F119": "Zn42 1.91, Zn36 1.92", "Zn43": "F128 1.88, F99 1.91, F90 1.99, F124 2.08, F102 2.10", "Zn36": "F131 1.91, F119 1.92, F121 1.96, F118 2.06, F120 2.14", "Zn38": "F128 1.93, F132 1.93, F131 1.95, F123 2.15, F122 2.17, F121 2.22", "Zn22": "F127 1.92, F96 1.92, F97 1.97, F94 2.00, F95 2.18"}, "gap_eV": {"r²SCAN+rVV10": 3.79, "HSE06-D3(BJ)": 5.56}, "dipole_e_Å": 0.13, "positions_Å": "Zn22 13.20 4.50 13.74; Zn36 6.74 4.86 13.82; Zn38 6.72 7.88 14.09; Zn43 10.00 9.27 13.84; F86 9.79 6.23 11.87; F96 11.29 4.52 13.95; F99 11.41 7.98 13.91; F119 8.34 4.06 14.52"}, {"state": "ZnF₂(THF)", "formula": "ZnC₄H₈OF₂", "other_starts_relaxed_by_dft_lie_higher_by_eV": [0.13], "bonded_neighbours_Å": {"Zn1": "F2 1.75, F3 1.75, O4 2.08"}, "bader_charges_e": {"Zn1": 1.38, "F2": -0.73, "F3": -0.73, "O4": -1.11}, "homo_lumo_gap_eV": {"r²SCAN+rVV10": 6.06, "HSE06-D3(BJ)": 7.19}, "positions_Å": "Zn1 8.63 6.83 8.81; F2 9.45 6.47 7.30; F3 8.18 6.76 10.51; O4 7.54 8.51 8.23; C5 7.99 9.28 7.10; C6 8.76 10.45 7.70; C7 8.22 10.57 9.15; C8 7.15 9.47 9.23; H9 8.58 8.61 6.47; H10 7.10 9.62 6.55; H11 9.83 10.24 7.71; H12 8.61 11.36 7.13; H13 9.01 10.38 9.87; H14 7.79 11.55 9.36; H15 7.11 8.95 10.18; H16 6.16 9.85 8.96"}, {"state": "ZnF₂", "formula": "ZnF₂", "bonded_neighbours_Å": {"Zn1": "F3 1.71, F2 1.71"}, "bader_charges_e": {"Zn1": 1.36, "F3": -0.68}}, {"state": "the surface without its Zn atom and 2 F, with its other metal atoms free to change sites", "formula": "Zn₄₇F₉₄", "other_starts_relaxed_by_dft_lie_higher_by_eV": [0.11], "bonded_neighbours_Å": {"Zn38": "F122 1.93, F86 1.97, F96 2.01, F120 2.03, F131 2.03", "F86": "Zn38 1.97, Zn15 2.03, Zn17 2.03", "F96": "Zn42 1.98, Zn38 2.01, Zn22 2.12", "F120": "Zn24 2.03, Zn43 2.03, Zn38 2.03", "Zn43": "F122 1.93, F90 1.97, F101 2.01, F120 2.03, F123 2.03", "Zn42": "F82 1.96, F96 1.98, F115 2.00, F93 2.01, F131 2.02", "Zn24": "F128 1.94, F127 1.94, F120 2.03, F98 2.03, F99 2.14, F97 2.14", "Zn36": "F119 1.88, F130 1.91, F117 2.01, F118 2.07, F131 2.07"}, "gap_eV": {"r²SCAN+rVV10": 3.79, "HSE06-D3(BJ)": 5.55}, "dipole_e_Å": 0.3}]}, "run_times": ["r²SCAN+rVV10 relaxation in our DFT code, with the learned potential PET-MAD choosing the steps, 9 runs (141 to 157 atoms): 34 to 224 s each on 16 vCPUs (AMD EPYC, Intel Xeon).", "r²SCAN+rVV10 single point in our DFT code, with a search for lower electronic states, 9 runs (141 to 157 atoms): 64 to 218 s each on 16 vCPUs (AMD EPYC, Intel Xeon, Intel Xeon 6975P-C).", "search for low forms with the learned potential PET-MAD and D3(BJ), 4 runs (141 to 157 atoms): 2,024 to 4,785 s each on 16 vCPUs (AMD EPYC, Intel Xeon).", "search for low forms with the learned potential PET-MAD and D3(BJ), 2 runs (141 to 144 atoms): 1,988 to 2,667 s each on 32 vCPUs (AMD EPYC, Intel Xeon).", "rev-vdW-DF2 single point in our DFT code, with a search for lower electronic states, 4 runs (141 to 157 atoms): 45 to 262 s each on 16 vCPUs (AMD EPYC, Intel Xeon).", "RPBE single point in our DFT code, with a search for lower electronic states, 4 runs (141 to 157 atoms): 33 to 100 s each on 16 vCPUs (AMD EPYC, Intel Xeon).", "HSE06-D3(BJ) single point in our DFT code, with a search for lower electronic states, 2 runs (141 to 144 atoms): 16 to 18 s each on one H200.", "ωB97M-V single point in our DFT code, with a search for lower electronic states, 2 runs (141 to 144 atoms): 42 to 44 s each on one H200.", "HSE06-D3(BJ) single point in our DFT code, with a search for lower electronic states, 2 runs (141 to 157 atoms): 18 to 21 s each on one H100.", "ωB97M-V single point in our DFT code, with a search for lower electronic states, 2 runs (141 to 157 atoms): 42 to 64 s each on one H100.", "search for a molecule's low forms with the learned potential OrbMol-v2, 3 runs (3 to 16 atoms): 10 to 42 s each on 8 vCPUs (AMD EPYC, Intel Xeon).", "r²SCAN+rVV10 relaxation of a molecule in our DFT code, with the learned potential OrbMol-v2 choosing the steps, 4 runs (3 to 16 atoms): 16 to 56 s each on 16 vCPUs (AMD EPYC, Intel Xeon).", "r²SCAN+rVV10 single point of a molecule in our DFT code, with a search for lower electronic states, 4 runs (3 to 16 atoms): 30 to 138 s each on 8 vCPUs (AMD EPYC, Intel Xeon).", "rev-vdW-DF2 single point of a molecule in our DFT code, with a search for lower electronic states, 3 runs (3 to 16 atoms): 16 to 88 s each on 8 vCPUs (AMD EPYC, Intel Xeon).", "RPBE single point of a molecule in our DFT code, with a search for lower electronic states, 3 runs (3 to 16 atoms): 10 to 34 s each on 8 vCPUs (AMD EPYC).", "HSE06-D3(BJ) single point of a molecule in our DFT code, with a search for lower electronic states, 2 runs (3 to 13 atoms): 22 to 38 s each on 8 vCPUs (AMD EPYC).", "a run of our DFT code that needed more memory (13 atoms): 41 s on 8 vCPUs (AMD EPYC).", "ωB97M-V single point of a molecule in our DFT code, with a search for lower electronic states (13 atoms): 18 s on one H200.", "HSE06-D3(BJ) single point of a molecule in our DFT code, with a search for lower electronic states (16 atoms): 27 s on 16 vCPUs (AMD EPYC).", "ωB97M-V single point of a molecule in our DFT code, with a search for lower electronic states (16 atoms): 131 s on 16 vCPUs (Intel Xeon).", "ωB97M-V single point of a molecule in our DFT code, with a search for lower electronic states (3 atoms): 60 s on 8 vCPUs (AMD EPYC).", "r²SCAN+rVV10 single point of the bulk crystal in our DFT code, with a search for lower electronic states (6 atoms): 3 s on 16 vCPUs (AMD EPYC).", "rev-vdW-DF2 single point of the bulk crystal in our DFT code, with a search for lower electronic states (6 atoms): 4 s on 16 vCPUs (AMD EPYC).", "RPBE single point of the bulk crystal in our DFT code, with a search for lower electronic states (6 atoms): 3 s on 16 vCPUs (AMD EPYC).", "HSE06-D3(BJ) single point of the bulk crystal in our DFT code, with a search for lower electronic states (6 atoms): 47 s on 16 vCPUs (AMD EPYC).", "ωB97M-V single point of the bulk crystal in our DFT code, with a search for lower electronic states (6 atoms): 15 s on one H200."]}